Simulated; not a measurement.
{"title": "Electromigration: the electrons' wind on dissolved Ta as it jumps into a vacancy of Ir", "method": "Plane-wave PAW DFT, at 570 eV with a Fermi–Dirac smearing of 0.1 eV and no spin–orbit coupling, in a cell of 64 sites at the cold lattice. r²SCAN relaxed this named jump's ends, from shaken starts, and its path, by a nudged elastic band of five images, and searched its start and top for lower electronic states. Other routes through the crystal weren't searched here. On a spline through that band, and with no further relaxation, 9 images (half of them by symmetry) gave self-consistent Hamiltonians on 5×5×5 k-points, which the program projected on s, p and d orbitals on 2×2×2. The highest energy is that of a parabola through the top three. The wind is from our own script, and not from that program. It sets each Hamiltonian into the infinite crystal, solves for the scattered waves at the Fermi level (broadened by 0.06 eV) to all orders, fills them as a current would with one relaxation time for all, and sums their work on the atom and its yielding neighbours. Between images it interpolates the Hamiltonians by a cubic, and takes more points of that wherever the force peaks. PBEsol, RPBE and LAK take the same path, scaled to each one's own volume of the crystal, and start from the same spin state. This is a jump in the bulk, whereas atoms in a thin line mostly move along its boundaries and faces. LAK's energies aren't given.", "our tests": "From cells of 64 sites to ones of 108 or 125, r²SCAN's K changed by 1 to 11% for the own atoms of Al, Cu and Mo, by 9 µΩ·cm (over half of a value near zero) for Rh's, and by 40% for Ni in NiAl. From about 100 sites to twice as many, it changed by 7% for that jump and by 4% for one of Al in CuAl2. Twice as many images changed it by 2% or less for Mn in Cu and Nb in Al3Nb, by 3 and 12 µΩ·cm (17% and nearly all, of values near zero) for Ir in IrAl and Rh in RhSi, and by 6 to 48% for Co in Cu, Rh, Ir, W and Co2Si, whose electronic state seems to switch on the way. A band of 11 images changed it by at most 5% in five crooked jumps, and twice the broadening raised Mo's by 11%. On unrelaxed jumps in PBEsol, a rough second route through the program's own linear response gave the force at the top within about 15% in Cu and Al and 35% in Mo. The single relaxation time is untested, and matters most where electrons and holes nearly cancel.", "lab check": "This method missed its lab check. Against 14 firmly measured effective charges times resistivities, nearly all in noble or simple metals, the main method had the wrong sign in 1 (sodium, whose cold cell distorted), and erred by a factor of 1.7 on average, with a wrong sign counted as tenfold. Against 14 less certain ones it had the wrong sign in 4, and the factor was 3.3. In transition metals its sign was wrong in 3 of 4. Most measurements include the direct force, and laboratories differ severalfold. We found none for Ru, Mo, Rh, Ir, W or a compound.", "host": {"formula": "Ir", "structure": "fcc", "space group": "Fm-3m (225)", "a, b and c in r²SCAN, Å": [3.846, 3.846, 3.846]}, "jump": {"sites": "from the Ir site to another", "length, Å": 2.72, "in units of a, b and c": [0.0, 0.5, 0.5]}, "result": {"about": "K is the current's work over the whole jump, divided by the jump's length, the charge e and the current density. It's negative where the atom is pushed along the electrons' flow, towards the anode, and K over the metal's resistivity is the wind's part of this jump's effective charge Z*. The field's direct force isn't in it. An element's measured Z* combines all the jumps that carry it through the crystal, and a solute's also has the flow of vacancies around it.", "the wind's coefficient K, in µΩ·cm, for a current along the jump": {"r²SCAN": 120, "PBEsol": 122, "RPBE": 123, "LAK": 119}, "K with the Fermi level 0.05 eV lower and higher, in r²SCAN": [120, 119], "direction": "As calculated, with the current along the jump, the wind pushes it against the electrons' flow in each method, and their range is 3% of their mean. K's real sign may be the opposite, since this method often had the wrong sign against the few, uncertain measurements in transition metals.", "the size of its mean force at 10 MA/cm², in r²SCAN, eV/µm": 0.12, "the highest energy over the start, with no current, eV": {"r²SCAN": 2.36, "PBEsol": 2.39, "RPBE": 2.2}, "rates": {"about": "The common logarithm of (kT/h) exp(−E/kT), per second, for this jump once the vacancy is there, with the highest energy as E. The prefactor is assumed, so it may be a power of ten or two off. In our tests, larger cells changed such barriers by up to 7%, or by up to about 2.5 powers of ten at 105 °C.", "105 °C": {"r²SCAN": -18.6, "PBEsol": -19.0, "RPBE": -16.4}, "400 °C": {"r²SCAN": -4.5, "PBEsol": -4.7, "RPBE": -3.3}}}, "along the path, in r²SCAN": {"the atom's progress along the jump at each image, Å": [0.07, 0.36, 0.67, 1.02, 1.36, 1.7, 2.05, 2.36, 2.65], "energy at each image, eV": [0.0, 0.31, 1.05, 1.93, 2.36, 1.93, 1.05, 0.31, 0.0], "K in each stretch between images, µΩ·cm": [195, 140, 75, 109, 109, 75, 140, 195], "its nearest atoms in r²SCAN, Å": {"at the start": ["4 Ir at 2.69", "2 Ir at 2.71", "5 Ir at 2.75"], "at the top": ["4 Ir at 2.51", "4 Ir at 2.95"]}, "the whole defect's resistivity, µΩ·cm per at.%": {"by our script, with Ziman's formula, along the jump": {"at the start": 5.6, "at the middle image": 6.65}}}, "series": ["The electrons' wind on dissolved Ta in conductors for wiring", "The electrons' wind on atoms that jump 2.72 Å into a vacancy of Ir"], "structures, in r²SCAN": {"crystal": {"primitive vectors, Å": [[0.0, 1.9228, 1.9228], [1.9228, 0.0, 1.9228], [1.9228, 1.9228, 0.0]], "atoms, Å": ["Ir 0 0 0"], "supercell, in primitive vectors": [[4, 0, 0], [0, 4, 0], [0, 0, 4]]}, "the jump's two sites, Å": [[0.0, 0.0, 0.0], [0.0, 1.9228, 1.9228]], "the atom and its nearest at the start, from its first site": ["Ta 0 0.052 0.052", "Ir -1.936 0.014 1.924", "Ir 1.936 1.924 0.014", "Ir -1.936 1.924 0.014", "Ir 1.936 0.014 1.925", "Ir -0.001 -1.9 1.928", "Ir 0 1.928 -1.9", "Ir -1.919 -1.914 0.003", "Ir -1.918 0.004 -1.914", "Ir 1.919 0.004 -1.913", "Ir 1.918 -1.913 0.004", "Ir 0 -1.894 -1.895", "Ir 0 0.012 3.824", "Ir 0.001 3.824 0.012", "Ir -3.844 0.002 0.001", "Ir 3.844 0.001 0.002", "Ir 0 -3.837 -0.002", "Ir 0 -0.002 -3.837"], "the atom and its nearest at the top, from its first site": ["Ta 0 0.961 0.961", "Ir 2.09 1.947 -0.023", "Ir -2.09 -0.024 1.946", "Ir 2.091 -0.024 1.947", "Ir -2.091 1.947 -0.024", "Ir -0.001 -1.842 1.875", "Ir 0 1.875 -1.842", "Ir 0 0.048 3.765", "Ir 0.001 3.765 0.048", "Ir 1.911 -0.005 -1.886", "Ir 1.91 -1.886 -0.004", "Ir -1.911 -1.887 -0.005", "Ir -1.911 -0.005 -1.886", "Ir 1.911 3.81 1.928", "Ir 1.911 1.928 3.809", "Ir -1.911 1.928 3.809", "Ir -1.91 3.809 1.927", "Ir 0 3.828 3.828", "Ir 0 -1.905 -1.905"]}, "run_times": ["r²SCAN relaxation of the perfect crystal (1 atoms): 4 s on 8 vCPUs (AMD EPYC).", "r²SCAN relaxations and nudged elastic band in the DFT code (63 atoms): 4,074 s on 16 vCPUs (AMD EPYC).", "r²SCAN single points along a jump, with their models in local orbitals, in the DFT code (63 atoms): 1,104 s on 16 vCPUs (Intel Xeon).", "PBEsol stresses of the perfect crystal, for its volume, in the DFT code (1 atoms): 7 s on 8 vCPUs (AMD EPYC).", "PBEsol single points along a jump, with their models in local orbitals, in the DFT code (63 atoms): 1,996 s on 16 vCPUs (Intel Xeon).", "RPBE stresses of the perfect crystal, for its volume, in the DFT code (1 atoms): 7 s on 8 vCPUs (AMD EPYC).", "RPBE single points along a jump, with their models in local orbitals, in the DFT code (63 atoms): 649 s on 16 vCPUs (AMD EPYC).", "LAK stresses of the perfect crystal, for its volume, in the DFT code (1 atoms): 8 s on 8 vCPUs (AMD EPYC).", "LAK single points along a jump, with their models in local orbitals, in the DFT code (63 atoms): 3,456 s on 16 vCPUs (Intel Xeon).", "r²SCAN residual resistivity in the DFT code (63 atoms): 218 s on 16 vCPUs (Intel Xeon)."]}